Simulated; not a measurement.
{"formula": "CaMg2Au4", "space_group": "I4/mmm", "property": "electron–phonon coupling and superconductivity", "method": {"name": "Harmonic phonons and their coupling to the electrons by linear response in PBEsol, with spin–orbit coupling, and then the isotropic Eliashberg equations, with an assumed μ* of 0.13, the conventional value (arXiv:cond-mat/9604124), which we take at the phonons' root mean square energy", "program": "dft", "known_error": "In our tests on 11 heavy superconductors it gave 0.4 to 3.4 times the measured transition temperatures, and typically 0.8 times."}, "notes": ["The mesh of phonons stands for a supercell 11 Å wide. The electrons' smearing of 0.4 eV, with which the phonons were calculated, can hide a weak charge-density wave. For the sums over the Fermi surface, the phonons and their coupling were interpolated onto a much denser mesh.", "A transition temperature of zero means that none was found down to 0.1 K.", "It's in PBEsol since we don't run r²SCAN's linear response with spin–orbit coupling."], "caution": "Some of these results are doubtful; see the notes after them.", "structure": {"cell": {"a": 7.003, "c": 5.591}, "sites": [["Ca", "2a", 0, 0, 0], ["Mg", "4d", 0, 0.5, 0.25], ["Au", "8h", 0.2997, 0.2997, 0]], "relaxed_in": "r²SCAN", "starting_structure": "a calculated one from the Alexandria database"}, "values": {"electron_phonon_coupling_lambda": 0.24, "lambda_by_the_element_that_moves": {"Ca": 0.02, "Mg": 0.04, "Au": 0.18}, "three_lowest_branches_share_of_lambda_percent": 29, "most_strongly_coupled_share_of_the_zone_that_gives_half_of_lambda_percent": 45, "superconducting_temperature_K": 0.0, "superconducting_temperature_at_other_mu_star_K": {"0.10": 0, "0.16": 0}, "superconducting_temperature_anisotropic_K": 0.0, "sommerfeld_coefficient_with_phonon_enhancement_mJ_per_K2_per_mol_of_formula_units": 6.3, "states_of_both_spins_at_fermi_level_per_eV_per_atom": 0.31, "plasma_energy_eV": 5.1, "root_mean_square_fermi_speed_1e6_m_per_s": 0.78, "coupling_weighted_logarithmic_mean_phonon_energy_meV": 9.8, "coupling_weighted_root_mean_square_phonon_energy_meV": 15, "lambda_times_mean_square_phonon_energy_meV2": 52, "phonon_energy_below_which_half_of_lambda_lies_meV": 8.3, "highest_phonon_energy_meV": 48}, "ground_state": {"method": "r²SCAN", "program": "dft", "energy_above_hull_meV_per_atom": 5, "magnetic_order": "none"}, "notes_on_the_results": {"notes": ["The values aren't for the structure given, but for the one to which it relaxes again in PBEsol without spin–orbit coupling, where its volume is 2.2% smaller.", "With an eighth of the points on the mesh for the Fermi surface, λ comes out within 1%. The density of states on the mesh for the Fermi surface is 4% below the converged one, so λ is probably about as much too low. The figure that is given for the states at the Fermi level is the converged one, and not the mesh's. The phonons' own mesh wasn't refined."]}, "run_times": {"this_property": ["PBEsol single point, 2 runs (7 atoms): 10 s (4×4×4 k-mesh) and 18 s (9×9×9 k-mesh) on 4 vCPUs (Intel Xeon).", "PBEsol relaxation (7 atoms, 7×7×7 k-mesh, 5 steps): 20 s on 4 vCPUs (Intel Xeon).", "PBEsol+SOC DFPT electron–phonon coupling with its ground state, Boltzmann resistivity and Eliashberg equations (7 atoms, 6×6×6 k-mesh, 2×2×2 q-mesh, 16×16×16 fine k- and q-mesh): 30 min on 60 vCPUs (Intel Xeon).", "Together these used 30 vCPU-hours."]}}